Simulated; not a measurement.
{"formula": "C15H19NO4S", "space_group": "P2_1", "property": "band gap", "method": {"name": "HSE06, without phonons or spin–orbit coupling, but for the values that name the coupling", "program": "dft", "known_error": "In our tests on crystals of molecules or rare-gas atoms, HSE06's gap was 2 to 4.6 eV narrower than our G₀W₀'s and 3.8 narrower than one measured band gap, though 0.3 above one edge of absorption."}, "notes": ["HSE06's band edges were sought on its k-mesh, at points where the ground state's bands lie at or near their edges, and where its own levels pointed to a narrower gap. So a place that symmetry doesn't fix is usually taken from those bands, and is only rough.", "Coordinates of k are in the reciprocal axes of the conventional cell."], "values": {"band_gap_eV": 5.04, "gap_type": "indirect", "valence_top_at": "zone-boundary point k = (0.5, 0, 0)", "conduction_bottom_at": "near k = (0.5, 0.33, 0)", "least_direct_gap_eV": 5.09, "least_direct_gap_at": "near k = (0.48, 0.17, −0.02)", "band_gap_with_spin_orbit_eV": 5.04}, "structure": {"cell": {"a": 10.097, "b": 6.126, "c": 11.821, "beta": 101.23}, "sites": [["C", "2a", 0.0065, 0.017, 0.2281], ["C", "2a", 0.018, 0.3498, 0.8533], ["C", "2a", 0.0593, 0.7168, 0.7946], ["C", "2a", 0.1001, 0.9829, 0.342], ["C", "2a", 0.1066, 0.3832, 0.9575], ["C", "2a", 0.1483, 0.7498, 0.8989], ["C", "2a", 0.1719, 0.5834, 0.9803], ["C", "2a", 0.1933, 0.7395, 0.5142], ["C", "2a", 0.2865, 0.7301, 0.4267], ["C", "2a", 0.2937, 0.5, 0.3785], ["C", "2a", 0.3082, 0.9573, 0.2618], ["C", "2a", 0.3503, 0.2754, 0.7286], ["C", "2a", 0.4379, 0.6581, 0.7618], ["C", "2a", 0.4928, 0.8663, 0.0867], ["C", "2a", 0.4679, 0.4173, 0.7858], ["H", "2a", 0.034, 0.6952, 0.1648], ["H", "2a", 0.0389, 0.8478, 0.7316], ["H", "2a", 0.114, 0.1369, 0.39], ["H", "2a", 0.124, 0.254, 0.0213], ["H", "2a", 0.1944, 0.5887, 0.563], ["H", "2a", 0.1973, 0.907, 0.917], ["H", "2a", 0.2206, 0.8762, 0.5735], ["H", "2a", 0.239, 0.6103, 0.0626], ["H", "2a", 0.2417, 0.3256, 0.2422], ["H", "2a", 0.2609, 0.316, 0.7635], ["H", "2a", 0.3295, 0.3004, 0.6354], ["H", "2a", 0.3896, 0.7735, 0.4682], ["H", "2a", 0.3378, 0.6938, 0.7788], ["H", "2a", 0.3742, 0.1032, 0.7459], ["H", "2a", 0.408, 0.9664, 0.045], ["H", "2a", 0.4391, 0.6952, 0.6716], ["H", "2a", 0.4206, 0.3979, 0.9538], ["H", "2a", 0.4663, 0.6943, 0.0743], ["H", "2a", 0.4887, 0.2626, 0.184], ["O", "2a", 0.2285, 0.478, 0.2711], ["O", "2a", 0.2736, 0.104, 0.1904], ["O", "2a", 0.3541, 0.3545, 0.437], ["O", "2a", 0.4223, 0.8443, 0.2725], ["N", "2a", 0.2334, 0.8896, 0.338], ["S", "2a", 0.0271, 0.7828, 0.4276]], "relaxed_in": "r²SCAN+rVV10", "starting_structure": "a measured one from the Crystallography Open Database"}, "ground_state": {"method": "r²SCAN+rVV10", "program": "dft", "energy_above_hull_meV_per_atom": 153, "band_gap_eV": 4.09, "magnetic_order": "none"}, "notes_on_the_results": {"notes": ["Spin–orbit coupling doesn't change the gap in r²SCAN on this structure, and so is taken not to change HSE06's.", "The remaining notes are on the crystal's structure and ground state.", "Its volume ends 9% smaller than in the measured structure from which it began. The calculation leaves out thermal and zero-point expansion."]}, "run_times": {"this_property": ["HSE06 single point with band energies (80 atoms, 12 k-points, bands at 8 k-points): 1.8 min on 32 vCPUs (Intel Xeon).", "r²SCAN single point, 2 runs (80 atoms): 12 s (18 k-points) and 26 s (60 k-points) on 16 vCPUs (AMD EPYC).", "r²SCAN single point with band energies, 3 runs (80 atoms, 18 k-points): from 25 s (bands at 30 k-points) to 48 s (bands at 47 k-points) on 16 vCPUs (AMD EPYC), summing to 1.7 min.", "r²SCAN+SOC single point with band energies (80 atoms, 18 k-points, with a search for the band edges over many further k-points): 2.2 min on 16 vCPUs (AMD EPYC).", "Together these used 2.1 vCPU-hours.", "Of these, the runs added for a study of the band edges with spin–orbit coupling (methods run: r²SCAN, r²SCAN+SOC) used 73 vCPU-minutes.", "A calculation may also rest on runs that weren't added for it."]}}